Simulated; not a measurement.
{"formula": "Mn2Pd5Pt2", "space_group": "P-1", "property": "orbital make-up of the electronic states", "method": {"name": "r²SCAN, with Löwdin's projections of the states", "program": "our DFT code", "known_error": "In our tests on 61 crystals, our DFT code and VASP agreed within 0.05 eV on a centre and 1 point on a share nine times in ten, but another choice of orbitals often changes a share by 10 to 60% of itself, and typically moves a centre by 0.1 eV, or by 0.3 for an early metal's d and 0.7 for a metal's p."}, "notes": ["Our DFT code projects the states on free atoms' orbitals, made orthogonal by Löwdin's method, and our own script averages over energy, so counts and shares are approximate.", "A shell's centre is the mean energy of the middle 80% of its filled states, over all its element's atoms, and its marks are the means around their 10% and 90% points. Its count includes its share of the bonds, so a formally empty shell has one too.", "Energies are from the Fermi level, and states are counted down to −12 eV. A shell may have gaps between its marks, so its centre is a mean and needn't be a level. Weight in a distant band can pull a mark far out, and the centre too.", "Densities of states are of both spins, and are converged to about 5%, except beside narrow peaks and in dips. Those at the Fermi level are averaged over about 0.1 eV, so beside a steep edge they take in its tail.", "The rest of the states lies in shells that aren't named, such as most elements' outer s, or in no orbital, as between the atoms. Most metals' empty p shells aren't projected on, so their neighbours' counts and shares take in part of that weight.", "These states are calculated without spin–orbit coupling, which would split Pt 5d.", "The remaining notes are on the crystal's structure and ground state.", "r²SCAN can give a metal moments that are too large, or that the real one lacks, and can choose the wrong order."], "structure": {"cell": {"a": 4.771, "b": 4.823, "c": 6.137, "alpha": 83.43, "beta": 75.33, "gamma": 80.13}, "sites": [["Mn", "2i", 0.1238, 0.215, 0.5588], ["Pd", "1a", 0, 0, 0], ["Pd", "2i", 0.2228, 0.4489, 0.1154], ["Pd", "2i", 0.4392, 0.8942, 0.2265], ["Pt", "2i", 0.3202, 0.6658, 0.6615]], "relaxed_in": "r²SCAN", "starting_structure": "a calculated one from the Alexandria database"}, "values": {"filled_shells": {"Mn 3d": {"electrons_per_atom": 5.4, "centre_eV": -2.97, "lower_mark_eV": -4.9, "upper_mark_eV": -1.1}, "Pd 4d": {"electrons_per_atom": 9.3, "centre_eV": -2.63, "lower_mark_eV": -4.8, "upper_mark_eV": -0.6}, "Pt 5d": {"electrons_per_atom": 9.1, "centre_eV": -3.06, "lower_mark_eV": -5.1, "upper_mark_eV": -0.7}}, "states_at_the_fermi_level_per_eV_per_atom": 0.81, "mean_states_per_eV_per_atom_in_ranges_from_the_fermi_level": {"−1.5 to 0 eV": 1.46, "−0.3 to 0 eV": 1.15, "0 to 0.3 eV": 0.51, "0 to 1.5 eV": 0.4}, "shares_at_the_fermi_level_percent": {"Pd 4d": 59, "Pt 5d": 24, "Mn 3d": 6, "the rest": 12}, "states_at_the_fermi_level_per_eV_per_atom_of_its_element": {"Mn 3d": 0.2, "Pd 4d": 0.85, "Pt 5d": 0.87}}, "ground_state": {"method": "r²SCAN", "program": "our DFT code", "energy_above_hull_meV_per_atom": 30, "magnetic_order": "antiferromagnetic"}, "notes_on_the_results": {"notes": ["Within 1.5 eV of the Fermi level the density of states, per eV and atom and averaged over about 0.1 eV, is highest (1.75) at −1.45 eV. Within 1.5 eV of the Fermi level it is lowest (0.32) at +0.65 eV."]}, "run_times": {"this_property": ["Our DFT code, r²SCAN single point with density of states (18 atoms, 180 k-points, 1,089-point k-mesh for the density of states, spin-polarised): 3.4 min on 16 vCPUs (AMD EPYC)."]}}